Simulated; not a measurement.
{"material": "amorphous SiO₂/largely crystalline HfO₂ with an oxide layer of Nd", "family": "dipole layers between amorphous silica and largely crystalline hafnia", "design": {"dopant": "Nd", "codopant": null, "share": 50}, "added_cations_1e14_per_cm2": {"Nd": 7.26}, "method": "Learned potentials made this structure. NEP89 quenched the two films, and PET-MAD relaxed them, and then, with every mass set to 25 u, melted the middle of the stack at 5000 K, held it at 3200 K for 4.5 ps, cooled it to 1400 K in 9 ps and then to 100 K, and relaxed it. r²SCAN in our DFT code at 500 eV (PAW, Γ point, dipole correction) then relaxed it for up to 12 steps, towards 0.12 eV/Å. Atoms tagged 0 stayed where the potentials put them, and those tagged 2 moved as one body. The undoped stacks' and crystalline oxides' values were calculated beforehand in our DFT code, with the same PAW files. A threshold shift is the vacuum step of a blank, which is the same stack with a layer of HfO₂, less this stack's. The learned potential is poor for open 4f shells, so it melted La in place of Nd, and only the DFT relaxation tells the two apart. There Nd is trivalent, with its 4f electrons held in the core, so their levels are left out of the gap.", "check_against_measurements": "This method missed its check: for six elements, differences between mean shifts were 0.32 V off, where 0.25 was allowed and predicting no change gives 0.44. That supports a large change's direction, and not its size. The other quantities are unchecked. No measured shift was compared for Nd.", "limits": "There is no silicon channel, gate metal or fixed charge, and the layer was put at the interface by hand. The potentials have no explicit long-range electrostatics. PET-MAD's energies favour large dipoles more than r²SCAN's do, so it probably exaggerates differences between layers. The slab's free faces can set its gap. The melt's height is fixed by an assumed volume for each oxide, which the added thickness mostly repeats.", "note": "This is one small glass. Its step scatters from glass to glass by 0.6 to 1.2 V, depending on the layer, so only the mean of many is a prediction. A state's shares are as our DFT code divides it among the atoms, and another division would give other shares.", "caution": "Some of these results are doubtful; see the notes after them.", "zero_of_the_shifts": "The blank only adds HfO₂ to HfO₂, which should shift nothing, yet its vacuum step lies 0.26 ± 0.05 V from that of the stack with no layer, for an unknown cause. So the zero of these shifts is unsure by about that much, and those from the blank were mostly more negative than the measured ones.", "threshold_shift_of_all_cells_V": {"mean": -0.508, "standard_error": 0.069, "cells": 127, "mean_from_the_stack_with_no_layer": -0.242}, "r2SCAN": {"vacuum_step_hafnia_less_silica_eV": -1.764, "slab_gap_eV": 3.327, "highest_filled_state_shares": {"Si": 0.01, "O": 0.93, "Hf": 0.0, "Nd": 0.06}, "lowest_empty_state_shares": {"Si": 0.0, "O": 0.4, "Hf": 0.6, "Nd": 0.0}, "threshold_shift_V": 0.291, "largest_force_left_eV_per_angstrom": 1.362, "dopants": {"Nd": {"effective_coordination_number": 4.99, "oxygen_bond_angstrom": 2.376, "share_of_its_oxygens_on_Si": 0.64, "share_of_its_oxygens_on_Hf": 0.58}}, "Si_O_Si_bridges": 37, "oxygens_on_one_Si": 22, "O_O_bonds": 0}, "structure_from_the_learned_potentials": {"cell_angstrom": [10.5, 10.5, 29.0], "elements": "Si Si O O O O O Si O O Si O O O Si O O O Si O O Si Si O O O O Si O O O O Si O Si O Si O Si O O O O O Si O Si Si Si O O Si Si O O O O O O Si O O O O O Si O Si Si O Si O O O O Hf O Hf Hf Hf O O O O O O Hf Hf Hf O O O Hf Hf Hf O O O O O Hf O O O O Hf Hf O O Hf O Hf O O O Hf Hf O O O Hf Hf O O Hf O Hf Hf O Hf O Hf O O O O O O O O O O O O Nd Nd O O O O O O Nd Nd Nd O O Nd O Nd O O Nd O", "tags": "00011101010000001100100100011011000111101101111110000000010110110001011022212212211211211212211211212222111122221212121212111122212211111111222211111111111111111111", "positions_angstrom": [[7.484, 8.54, 6.08], [7.099, 0.85, 6.068], [1.597, 6.34, 5.738], [6.456, 4.793, 9.667], [6.012, 3.456, 11.945], [3.032, 1.162, 10.223], [4.735, 9.194, 8.746], [0.531, 4.011, 16.738], [6.748, 2.186, 5.202], [9.51, 10.045, 9.047], [2.865, 2.581, 6.205], [6.34, 3.605, 7.313], [8.898, 7.745, 6.127], [1.711, 3.65, 5.768], [1.023, 4.974, 6.379], [5.766, 0.5, 6.968], [9.374, 0.776, 18.192], [4.725, 5.799, 11.356], [5.43, 6.338, 5.844], [4.28, 2.982, 5.565], [5.756, 0.237, 11.924], [6.027, 9.98, 8.219], [9.657, 0.68, 7.899], [1.602, 3.268, 9.938], [5.428, 6.012, 7.459], [2.886, 7.628, 7.694], [1.308, 4.886, 7.981], [6.553, 2.745, 15.598], [1.191, 6.21, 10.456], [9.919, 5.189, 6.187], [6.65, 0.308, 9.441], [6.859, 4.12, 18.224], [6.574, 5.019, 8.095], [10.076, 2.051, 8.693], [5.82, 3.424, 5.772], [8.44, 0.311, 11.337], [6.925, 10.238, 10.957], [2.923, 7.871, 13.111], [10.23, 5.785, 14.457], [6.456, 7.503, 5.414], [10.073, 3.021, 11.335], [9.853, 4.636, 9.434], [7.07, 8.876, 7.628], [9.987, 4.359, 13.713], [5.358, 4.408, 10.826], [9.008, 6.49, 15.192], [10.444, 3.156, 9.802], [2.769, 9.358, 13.871], [9.78, 10.156, 10.65], [3.097, 2.569, 7.804], [2.08, 8.963, 5.608], [1.762, 10.338, 6.439], [2.645, 7.499, 6.09], [8.332, 1.097, 7.088], [2.472, 10.2, 7.882], [7.482, 9.965, 5.268], [10.321, 6.966, 8.138], [2.711, 8.528, 10.15], [4.007, 6.961, 5.4], [0.463, 5.767, 9.065], [10.219, 8.752, 11.29], [2.395, 1.121, 5.684], [2.27, 10.006, 12.353], [4.157, 3.54, 10.072], [0.201, 0.15, 6.768], [9.241, 6.435, 7.017], [7.943, 5.784, 7.708], [1.988, 0.867, 11.486], [3.154, 8.936, 8.616], [0.539, 0.648, 10.841], [3.017, 2.616, 9.422], [5.884, 4.93, 5.116], [5.657, 4.188, 21.868], [5.659, 7.689, 21.861], [8.184, 0.695, 22.062], [0.249, 7.569, 19.798], [8.182, 7.693, 22.059], [4.4, 0.688, 23.445], [5.347, 0.694, 19.735], [9.65, 4.191, 23.457], [2.93, 7.685, 22.052], [0.59, 6.594, 13.276], [3.572, 4.282, 13.815], [0.41, 0.701, 21.864], [3.758, 4.98, 16.945], [9.651, 5.981, 19.32], [4.402, 4.186, 23.45], [5.647, 4.202, 19.799], [2.846, 9.383, 18.634], [5.69, 2.44, 23.825], [4.231, 9.925, 14.273], [0.406, 4.189, 21.874], [9.65, 7.692, 23.446], [8.062, 2.427, 18.466], [0.224, 4.22, 19.731], [3.251, 2.434, 23.88], [4.251, 9.419, 20.083], [6.784, 9.423, 20.183], [0.442, 9.443, 23.808], [4.107, 7.788, 18.033], [1.819, 9.439, 22.341], [0.408, 7.687, 21.863], [2.934, 0.692, 22.054], [3.252, 9.436, 23.866], [1.529, 9.492, 20.246], [0.334, 0.802, 19.684], [4.719, 5.046, 15.222], [4.312, 5.794, 19.671], [8.501, 5.947, 23.878], [9.654, 0.693, 23.448], [5.661, 0.699, 21.866], [1.815, 2.439, 22.354], [9.577, 9.11, 19.479], [5.69, 9.44, 23.812], [6.827, 2.443, 20.25], [7.066, 5.941, 22.35], [1.347, 7.785, 11.724], [8.182, 4.192, 22.071], [9.524, 2.61, 19.894], [3.252, 5.942, 23.876], [5.555, 7.654, 19.721], [7.069, 9.443, 22.349], [1.509, 2.443, 20.138], [6.778, 0.763, 18.349], [7.988, 9.62, 18.39], [4.247, 0.162, 17.844], [4.399, 7.686, 23.44], [1.814, 5.936, 22.353], [8.503, 9.442, 23.877], [2.866, 6.08, 18.364], [0.441, 5.943, 23.824], [7.066, 2.443, 22.356], [9.621, 3.962, 17.592], [6.819, 7.831, 18.12], [9.712, 1.131, 13.977], [4.419, 2.542, 19.385], [6.742, 5.987, 20.26], [5.313, 6.937, 15.226], [1.631, 5.88, 20.202], [0.724, 5.285, 15.739], [8.503, 2.441, 23.884], [5.69, 5.94, 23.817], [0.442, 2.438, 23.827], [2.931, 4.188, 22.068], [8.515, 2.593, 12.938], [10.242, 0.304, 15.798], [6.666, 4.386, 15.339], [6.905, 8.63, 10.95], [1.56, 7.7, 18.247], [1.026, 2.588, 16.215], [7.814, 2.279, 16.454], [8.003, 9.441, 16.422], [7.99, 5.889, 17.127], [1.558, 4.252, 12.489], [5.615, 8.97, 16.074], [4.933, 2.663, 15.902], [1.664, 9.547, 14.99], [4.667, 1.879, 13.161], [2.248, 2.056, 12.53], [3.138, 2.279, 17.423], [1.513, 4.392, 18.066], [1.574, 0.437, 18.106], [4.857, 8.013, 11.532], [6.668, 1.866, 14.245]]}, "structure_after_r2SCAN": {"cell_angstrom": [10.5, 10.5, 29.0], "elements": "Si Si O O O O O Si O O Si O O O Si O O O Si O O Si Si O O O O Si O O O O Si O Si O Si O Si O O O O O Si O Si Si Si O O Si Si O O O O O O Si O O O O O Si O Si Si O Si O O O O Hf O Hf Hf Hf O O O O O O Hf Hf Hf O O O Hf Hf Hf O O O O O Hf O O O O Hf Hf O O Hf O Hf O O O Hf Hf O O O Hf Hf O O Hf O Hf Hf O Hf O Hf O O O O O O O O O O O O Nd Nd O O O O O O Nd Nd Nd O O Nd O Nd O O Nd O", "tags": "00011101010000001100100100011011000111101101111110000000010110110001011022212212211211211212211211212222111122221212121212111122212211111111222211111111111111111111", "positions_angstrom": [[7.484, 8.54, 6.08], [7.099, 0.85, 6.068], [1.597, 6.34, 5.738], [6.442, 4.811, 9.668], [6.05, 3.106, 11.731], [3.037, 1.238, 10.254], [4.735, 9.194, 8.746], [0.69, 4.276, 16.232], [6.748, 2.186, 5.202], [9.449, 10.051, 9.03], [2.865, 2.581, 6.205], [6.34, 3.605, 7.313], [8.898, 7.745, 6.127], [1.711, 3.65, 5.768], [1.023, 4.974, 6.379], [5.766, 0.5, 6.968], [9.514, 1.047, 17.693], [5.073, 5.623, 11.756], [5.43, 6.338, 5.844], [4.28, 2.982, 5.565], [5.618, -0.127, 11.905], [6.027, 9.98, 8.219], [9.657, 0.68, 7.899], [1.548, 3.279, 9.975], [5.428, 6.012, 7.459], [2.886, 7.628, 7.694], [1.308, 4.886, 7.981], [6.476, 2.728, 15.132], [1.223, 6.174, 10.414], [9.919, 5.189, 6.187], [6.601, 0.33, 9.454], [6.995, 4.423, 17.636], [6.574, 5.019, 8.095], [10.076, 2.051, 8.693], [5.82, 3.424, 5.772], [8.361, 0.286, 11.337], [6.891, 10.143, 10.916], [2.888, 7.881, 13.063], [10.085, 5.978, 14.21], [6.456, 7.503, 5.414], [9.924, 3.028, 11.283], [9.825, 4.649, 9.391], [7.07, 8.876, 7.628], [9.754, 4.49, 13.639], [5.43, 4.304, 10.846], [8.971, 6.734, 15.059], [10.394, 3.172, 9.783], [2.672, 9.377, 13.752], [9.713, 10.178, 10.634], [3.097, 2.569, 7.804], [2.08, 8.963, 5.608], [1.762, 10.338, 6.439], [2.645, 7.499, 6.09], [8.332, 1.097, 7.088], [2.472, 10.2, 7.882], [7.482, 9.965, 5.268], [10.321, 6.966, 8.138], [2.721, 8.514, 10.128], [4.007, 6.961, 5.4], [0.457, 5.763, 9.052], [10.206, 8.777, 11.226], [2.395, 1.121, 5.684], [2.164, 9.984, 12.249], [4.091, 3.681, 10.061], [0.201, 0.15, 6.768], [9.241, 6.435, 7.017], [7.943, 5.784, 7.708], [1.899, 0.884, 11.44], [3.154, 8.936, 8.616], [0.48, 0.685, 10.747], [2.985, 2.687, 9.426], [5.884, 4.93, 5.116], [5.843, 4.484, 21.266], [5.845, 7.985, 21.259], [8.37, 0.991, 21.46], [0.551, 7.84, 19.2], [8.368, 7.989, 21.457], [4.586, 0.984, 22.843], [5.485, 1.006, 19.124], [9.836, 4.487, 22.855], [3.116, 7.981, 21.45], [0.426, 6.671, 13.001], [3.433, 4.228, 13.404], [0.596, 0.997, 21.261], [4.026, 5.557, 15.987], [9.899, 6.232, 18.884], [4.588, 4.482, 22.848], [5.789, 4.493, 19.207], [3.02, 9.678, 17.989], [5.876, 2.736, 23.223], [4.051, 10.094, 14.208], [0.592, 4.485, 21.272], [9.836, 7.988, 22.844], [8.237, 2.735, 17.899], [0.492, 4.487, 19.148], [3.437, 2.73, 23.277], [4.383, 9.648, 19.492], [6.938, 9.72, 19.577], [0.628, 9.739, 23.206], [4.316, 8.167, 17.309], [2.005, 9.735, 21.738], [0.594, 7.983, 21.261], [3.12, 0.988, 21.452], [3.438, 9.732, 23.264], [1.668, 9.766, 19.624], [0.526, 1.133, 19.111], [4.872, 5.377, 14.17], [4.526, 6.102, 18.905], [8.687, 6.243, 23.276], [9.84, 0.989, 22.846], [5.847, 0.995, 21.264], [2.001, 2.735, 21.751], [9.696, 9.157, 18.703], [5.876, 9.736, 23.21], [7.015, 2.767, 19.66], [7.252, 6.237, 21.748], [1.347, 7.827, 11.6], [8.368, 4.488, 21.469], [9.743, 2.891, 19.353], [3.438, 6.238, 23.274], [5.686, 7.983, 19.096], [7.255, 9.739, 21.747], [1.744, 2.725, 19.536], [6.931, 1.092, 17.772], [8.125, 9.93, 17.785], [4.362, 0.561, 17.422], [4.585, 7.982, 22.838], [2.0, 6.232, 21.751], [8.689, 9.738, 23.275], [3.13, 6.398, 17.532], [0.627, 6.239, 23.222], [7.252, 2.739, 21.753], [9.842, 4.246, 17.17], [6.937, 8.163, 17.471], [9.763, 1.354, 13.584], [4.578, 2.892, 18.831], [6.948, 6.315, 19.616], [5.613, 7.291, 14.004], [1.886, 6.158, 19.598], [0.817, 5.582, 15.307], [8.689, 2.737, 23.282], [5.876, 6.236, 23.215], [0.628, 2.734, 23.225], [3.117, 4.484, 21.466], [8.313, 2.789, 12.868], [10.358, 0.486, 15.376], [6.527, 4.215, 14.298], [6.959, 8.541, 10.793], [1.775, 7.96, 17.605], [1.101, 2.847, 15.673], [7.921, 2.686, 15.912], [8.218, 9.791, 15.836], [8.204, 6.239, 17.087], [1.331, 4.138, 12.49], [5.982, 9.096, 15.319], [4.932, 2.647, 15.586], [1.548, 9.514, 14.851], [4.583, 1.696, 12.928], [2.162, 1.997, 12.551], [3.209, 2.543, 16.943], [1.813, 4.633, 17.461], [1.697, 0.736, 17.513], [4.988, 7.913, 11.618], [6.571, 1.446, 14.065]]}, "notes_on_the_results": {"known_limit": "Where our DFT code holds a lanthanide's 4f shell in the core, it uses pslibrary's PAW files with an added f projector. That projector was set by agreement with VASP, so a repeat in VASP isn't wholly independent. "}, "run_times": ["melt and quench of 2 cells with the learned potential PET-MAD, 64 runs (164 atoms): 2,869 to 5,592 s each on 4 vCPUs (AMD EPYC, Intel Xeon).", "r²SCAN relaxation in our DFT code, 127 runs (164 atoms): 146 to 1,504 s each on 16 vCPUs (AMD EPYC, Intel Xeon).", "HSE06 single point in our DFT code, 4 runs (164 atoms): 504 to 680 s each on 16 vCPUs (AMD EPYC, Intel Xeon)."]}